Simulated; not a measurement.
{"formula": "MnGeO4", "space_group": "Cmmm", "property": "relaxed structure and formation energy", "method": {"name": "r²SCAN+U (U = 1.7 eV on Mn)", "program": "dft", "known_error": "On oxides and halides with a U in our tests, it missed measured formation enthalpies by 0.03 eV per atom and volumes by 1% on average. Its competing phases and elements may have used any of our builds. Put on one zero, their energies agreed within 0.13 meV per atom in nine of ten, but about one magnetic run in fifty ended in another state."}, "notes": ["A learned potential took the relaxation's first steps, and DFT finished it. No distortion of lower symmetry was looked for, except any that an order of spins or orbitals brings, so the crystal may be unstable against one.", "The hull is built from a list of measured and predicted phases of these elements, in the same method. Most of those were relaxed by a learned potential and then loosely by DFT, which in a few left the potential's cell as it was.", "The energies of the metals with a U, and of O₂, F₂ and Cl₂, each have a shift that is fitted to measured formation enthalpies.", "A label such as O1 counts that element's sites, in the structure's order.", "The formation energy is relative to Mn's fitted energy, diamond Ge and O₂'s fitted energy.", "Its gap is called direct or indirect in the zone of the magnetic cell, which is twice as large as the crystal's primitive cell and folds its bands.", "In our tests on oxides, the gap in r²SCAN with a U missed measured ones by 0.5 eV on average, and was about as often too wide as too narrow.", "r²SCAN+U can choose the wrong magnetic order, or give one to a crystal that really has none."], "values": {"formation_energy_eV_per_atom": -1.877, "energy_above_hull_meV_per_atom": 0, "band_gap_eV": 1.01, "gap_is_direct": true, "least_direct_gap_eV": 1.01, "density_g_per_cm3": 5.7, "volume_Å3_per_atom": 9.3, "magnetic_order": "antiferromagnetic", "kind_of_order_is_decided_in_this_method": true, "net_moment_μB_per_formula_unit": 0.0, "dimensions_of_bonding": 3, "is_polar": false, "nearest_neighbours_Å": {"Ge–O": 1.87, "Mn–O": 1.88}, "neighbours": {"Mn": "6 O (4 at 1.88 and 2 at 1.90 Å) [MnO₆ octahedron, angles 80 to 100°]", "Ge": "6 O (4 at 1.87 and 2 at 1.91 Å) [GeO₆ octahedron, angles 80 to 100°]", "O1": "2 Ge at 1.87 Å and 1 Mn at 1.90 Å", "O2": "2 Mn at 1.88 Å and 1 Ge at 1.91 Å"}, "shortest_distances_of_other_pairs_Å": {"Mn–Mn": 2.88, "Ge–Ge": 2.88, "Mn–Ge": 3.42}, "lowest_mixture_of_other_formulas": [{"formula": "MnGe2O6", "space_group": "P4_2/mnm", "share_of_atoms": 0.75, "formation_energy_eV_per_atom": -1.89, "structure_is_from": "Alexandria"}, {"formula": "MnO2", "space_group": "P4_2/mnm", "share_of_atoms": 0.25, "formation_energy_eV_per_atom": -1.836, "structure_is_from": "the Materials Project"}], "energy_above_that_mixture_meV_per_atom": 0}, "structure": {"cell": {"a": 6.216, "b": 6.245, "c": 2.875}, "sites": [["Mn", "2a", 0, 0, 0], ["Ge", "2c", 0.5, 0, 0.5], ["O", "4g", 0.3064, 0, 0], ["O", "4j", 0, 0.1948, 0.5]], "relaxed_in": "r²SCAN+U (U = 1.7 eV on Mn)", "before_relaxation": {"source": "a guess, made by putting other elements into another crystal's structure, and relaxing or resizing it with learned potentials", "space_group": "Cmmm", "cell": {"a": 6.229, "b": 6.252, "c": 2.868}, "sites": [["Mn", "2a", 0, 0, 0], ["Ge", "2c", 0.5, 0, 0.5], ["O", "4g", 0.3062, 0, 0], ["O", "4j", 0, 0.1946, 0.5]]}}, "notes_on_the_results": {"notes": ["Through its 6 O, Mn shares edges with 2 Mn, and corners with 8 Ge. Through its 6 O, Ge shares edges with 2 Ge, and corners with 8 Mn.", "Another structure of this formula, one from Alexandria in space group I4_1md, lies 2 meV per atom above the crystal, which counts as a tie, and has nearly the same volume.", "The relaxed crystal is itself among the listed phases, one built by analogy with a form of MnVO₄.", "Occupations of the d shells' natural orbitals, out of 1 for each spin, with U = 1.7 eV on Mn: Mn, majority 0.99 × 3, 0.47, 0.46 and minority 0.33, 0.31, 0.15, 0.14, 0.09."]}, "run_times": {"relaxation_and_ground_state": ["The learned potential PET-OMat, first guess at the structure, which DFT may not use (6 atoms): 10 s on 4 vCPUs (AMD EPYC).", "r²SCAN+U single point, 20 runs: from 4 s (6 atoms, 320 k-points, light settings) to 15 s (6 atoms, 720 k-points, spin-polarised) on 4 vCPUs (AMD EPYC), summing to 2.8 min.", "r²SCAN+U single point, 2 runs (24 atoms, 96 k-points, spin-polarised, light settings): 8 s each on 16 vCPUs (AMD EPYC).", "r²SCAN+U search for the lowest filling of the orbitals (6 atoms, 54 k-points, spin-polarised, light settings): 4 s on 4 vCPUs (AMD EPYC).", "r²SCAN+U relaxation (6 atoms, 300 k-points, spin-polarised, 7 steps): 13 s on 4 vCPUs (AMD EPYC).", "r²SCAN+U single point with band energies (12 atoms, 330 k-points, bands at 120 k-points, spin-polarised): 9 s on 16 vCPUs (AMD EPYC).", "r²SCAN+U single point with band energies (12 atoms, 330 k-points, bands at 4 k-points, spin-polarised): 14 s on 4 vCPUs (AMD EPYC).", "Together these used 21 vCPU-minutes."]}}